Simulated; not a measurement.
{"formula": "Ba3SiO5", "space_group": "I4/mcm", "property": "effective masses", "method": {"name": "r²SCAN without spin–orbit coupling or phonons, as the bare bands' conductivity masses, averaged over each edge's carriers at 300 K", "program": "The DFT code and BoltzTraP2 26.3.1", "known_error": "In our tests against HSE06 with spin–orbit coupling, r²SCAN's mean masses were 8% off for the electrons of 12 semiconductors and 13% off for the holes of nine, which were mostly too light."}, "notes": ["A carrier's mass is the harmonic mean over directions.", "The distance to the next band is the least at one k-point, among the states within 0.1 eV of the edge.", "Values are capped at 50 mₑ. A heavier mass is only rough, and the interpolation's noise can make it far too light.", "Coordinates of k are in the reciprocal axes of the conventional cell.", "The remaining notes are on the crystal's structure and ground state.", "The gap in r²SCAN is typically 20 to 30% too narrow, by our tests."], "values": {"electron_mass_mₑ": 1.8, "electron_masses_by_direction_mₑ": {"in the ab plane": 5.9, "along c": 0.76}, "electron_density_of_states_mass_mₑ": 3.1, "effective_density_of_conduction_states_at_300_K_per_cm3": 1.4e+20, "conduction_bottom_at": "zone-boundary point k = (0, 0, 1)", "distance_to_the_next_conduction_band_eV": 0.64, "hole_mass_mₑ": 1.4, "hole_masses_by_direction_mₑ": {"in the ab plane": 0.92, "along c": "over 50"}, "hole_density_of_states_mass_mₑ": 6.6, "effective_density_of_valence_states_at_300_K_per_cm3": 4.3e+20, "valence_top_at": "Γ", "distance_to_the_next_valence_band_eV": 0.0}, "structure": {"cell": {"a": 7.299, "c": 11.274}, "sites": [["Ba", "4a", 0, 0, 0.25], ["Ba", "8h", 0.1825, 0.6825, 0], ["Si", "4b", 0, 0.5, 0.25], ["O", "4c", 0, 0, 0], ["O", "16l", 0.1272, 0.6272, 0.3373]], "relaxed_in": "r²SCAN", "starting_structure": "a measured one from the Crystallography Open Database"}, "ground_state": {"method": "r²SCAN", "program": "dft", "energy_above_hull_meV_per_atom": 0, "magnetic_order": "none"}, "notes_on_the_results": {"notes": ["Holes, whose edge lies at Γ: 0.92 mₑ in the ab plane and 63 along c, with a harmonic mean of 1.37. Their density-of-states mass, with all bands and valleys, is 6.64 mₑ. Two bands meet at the edge."]}, "run_times": {"this_property": ["r²SCAN single point with band energies, 2 runs (18 atoms, 32 k-points): 8 s (bands at 1 k-point) and 18 s (bands at 27 k-points) on 4 vCPUs (Intel Xeon).", "r²SCAN single point with band energies, 5 runs (18 atoms, 32 k-points): from 13 s (bands at 162 k-points) to 30 s (bands at 320 k-points) on 16 vCPUs, summing to 1.9 min.", "BoltzTraP2, band interpolation and Boltzmann transport (18 atoms, 5 bands, 651 irreducible k-points): 23 s on 4 vCPUs (AMD EPYC).", "Together these used 34 vCPU-minutes."]}}